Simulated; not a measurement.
{"formula": "Cd2SiF8", "space_group": "C2/m", "property": "effective masses", "method": {"name": "r²SCAN without spin–orbit coupling or phonons, as the bare bands' conductivity masses, averaged over each edge's carriers at 300 K", "program": "The DFT code and BoltzTraP2 26.3.1", "known_error": "In our tests against HSE06 with spin–orbit coupling, r²SCAN's mean masses were 8% off for the electrons of 12 semiconductors and 13% off for the holes of nine, which were mostly too light."}, "notes": ["A carrier's mass is the harmonic mean over directions.", "The distance to the next band is the least at one k-point, among the states within 0.1 eV of the edge.", "Values are capped at 50 mₑ. A heavier mass is only rough, and the interpolation's noise can make it far too light.", "Coordinates of k are in the reciprocal axes of the conventional cell.", "The remaining notes are on the crystal's structure and ground state.", "The gap of a halide in r²SCAN is typically 25 to 35% too narrow, by our tests."], "values": {"electron_mass_mₑ": 0.53, "electron_masses_by_direction_mₑ": {"at 20° from the normal to the ab plane": 0.51, "at 4° from [10−1]": 0.52, "along b": 0.57}, "electron_density_of_states_mass_mₑ": 0.53, "effective_density_of_conduction_states_at_300_K_per_cm3": 9.6e+18, "conduction_bottom_at": "Γ", "distance_to_the_next_conduction_band_eV": 2.85, "hole_mass_mₑ": 3.0, "hole_masses_by_direction_mₑ": {"along c": 1.0, "normal to the bc plane": 32, "along b": "over 50"}, "hole_density_of_states_mass_mₑ": 17, "effective_density_of_valence_states_at_300_K_per_cm3": 1.7e+21, "valence_top_at": "near k = (0.5, 0.4, −0.38)", "distance_to_the_next_valence_band_eV": 0.05}, "structure": {"cell": {"a": 9.093, "b": 6.888, "c": 4.424, "beta": 98.04}, "sites": [["Cd", "4i", 0.3513, 0, 0.1964], ["Si", "2a", 0, 0, 0], ["F", "4i", 0.1207, 0, 0.3235], ["F", "4i", 0.4008, 0, 0.7118], ["F", "8j", 0.1074, 0.1726, 0.8635]], "relaxed_in": "r²SCAN", "starting_structure": "a calculated one from the Alexandria database"}, "ground_state": {"method": "r²SCAN", "program": "dft", "energy_above_hull_meV_per_atom": 48, "magnetic_order": "none"}, "notes_on_the_results": {"notes": ["Holes, whose edge lies at a point near k = (0.5, 0.4, −0.38): 1.03 mₑ along c, 31.9 normal to the bc plane and 100 along b, with a harmonic mean of 2.96. Their density-of-states mass, with all bands and valleys, is 16.8 mₑ. At the edge's own wavevector, the next band lies 0.42 eV lower. Among the states within 0.1 eV of the edge, that vertical distance falls to about 0.05 eV."]}, "run_times": {"this_property": ["r²SCAN single point with band energies, 2 runs (11 atoms, 64 k-points): 9 s (bands at 1 k-point) and 16 s (bands at 116 k-points) on 4 vCPUs (Intel Xeon).", "r²SCAN single point with band energies, 4 runs (11 atoms, 64 k-points): from 10 s (bands at 299 k-points) to 14 s (bands at 258 k-points) on 16 vCPUs (Intel Xeon), summing to 49 s.", "BoltzTraP2, band interpolation and Boltzmann transport (11 atoms, 3 bands, 633 irreducible k-points): 7 s on 4 vCPUs (AMD EPYC).", "Together these used 15 vCPU-minutes."]}}